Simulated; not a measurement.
{"formula": "Sc4Ag3In2", "space_group": "C2/m", "property": "optical response and colour of a metal", "method": {"name": "r²SCAN", "program": "dft", "known_error": "In our tests on 21 metals, its reflectance near 633 nm missed the measured one by 4 percentage points in the median, but by 19 to 28 in copper, TiN and AuAl₂, and in an earlier test by 38 in VN."}, "notes": ["The spectrum is that of independent particles, without local fields or spin–orbit coupling. The free electrons' damping isn't calculated, but taken as 0.1 eV. The transitions between bands are smeared by 0.1 eV, and their lifetimes, which would smooth peaks and dips, are left out.", "A reflectance is a flat surface's at normal incidence, and the colour is that of its mirror reflection in daylight. They and ε are means over polarisations. The film is free-standing and has that mean ε, and the sunlight is AM1.5G. The sphere is far smaller than the wavelength, and a value for a range is a mean over photon energy.", "r²SCAN puts the filled d bands of Ag too high, so any transitions from them begin too low, in a true metal by some tenths of an eV.", "The lowest plasmon is taken as the first energy at which ε₁ rises through zero with an ε₂ under 2, or under 5 if that zero is sharp. The strongest peak of energy loss can lie far higher. Over 8 eV ε₁ often grazes zero, so the plasmon can be many eV wide, and another zero could have counted. Its energy hasn't been tested against measurement."], "values": {"unscreened_plasma_energy_of_free_electrons_eV": 2.76, "least_unscreened_plasma_energy_over_polarisations_eV": 2.54, "polarisation_of_plasmon_and_onset": "in the direction in which the crystal conducts best", "lowest_plasmon_eV": 11.94, "interband_onset_eV": null, "reflectance_percent": {"450 nm": 47, "550 nm": 51, "633 nm": 52, "650 nm": 52}, "permittivity_at_633_nm": {"ε1": -0.3, "ε2": 18}, "interband_ε2": {"0.5 eV": 59, "0.75 eV": 41, "1 eV": 29, "1.25 eV": 23, "1.5 eV": 20, "2 eV": 18, "3 eV": 10, "5 eV": 10}, "plasmonic_quality_−ε1/ε2_at_633_nm": 0.02, "colour_CIELAB": {"L*": 77, "a*": 0, "b*": 5, "C*": 5}, "sunlight_absorbed_by_an_opaque_piece_percent": 45, "daylight_through_a_10_nm_film_percent": 28, "width_of_hyperbolic_range_eV": 0.0, "absorption_of_a_small_sphere_in_water_um2_per_um3": {"400 to 700 nm": 20, "700 to 1350 nm": 6.4}, "mean_interband_ε2_from_800_to_2500_nm": 32}, "structure": {"cell": {"a": 9.643, "b": 4.554, "c": 8.974, "beta": 110.38}, "sites": [["Sc", "4i", 0.0336, 0, 0.3419], ["Sc", "4i", 0.3445, 0, 0.1131], ["Ag", "2a", 0, 0, 0], ["Ag", "4i", 0.3495, 0, 0.4416], ["In", "4i", 0.3047, 0, 0.7552]], "relaxed_in": "r²SCAN", "starting_structure": "a calculated one from the Alexandria database"}, "ground_state": {"method": "r²SCAN", "program": "dft", "energy_above_hull_meV_per_atom": 80, "magnetic_order": "none"}, "notes_on_the_results": {"notes": ["The free electrons' plasma energy is 2.76 eV (3.0 at 29° from c, 2.7 along b and 2.5 at 49° from a). The plasmon is given for light polarised in the direction in which the crystal conducts best. That polarisation's ε₁ first rises through zero at 1.42 eV, but with an ε₂ of 19 that is too damped to count as a plasmon. The lowest zero that is sharp, or has little loss, is the plasmon at 11.94 eV.", "Up to 8 eV, the mean ε₂ of the transitions between bands has a local peak of 10 at 4.8 eV. For light polarised in the direction in which the crystal conducts best, the ε₂ of the transitions between bands is already over 1 at 0.3 eV, the lowest energy that is looked at, so no onset is given. A clear window, in which it stays under 1 just above the plasmon, is looked for only where the plasmon lies under 5 eV.", "At 633 nm, by axis, ε is −2.4 + 17i at 4° from a, −0.13 + 17i along b and 1.6 + 20i nearly perpendicular to the ab plane. Depending on the polarisation, the reflectance runs from 51 to 54%, a contrast of 3 points.", "The absorption of a small sphere of it in water has no strong, clear peak between 0.5 and 5 eV, but rises to 50 μm² per μm³ by 5 eV. The sphere's plasmon needs ε₁ near −3.5 and a small ε₂.", "From 2.80 eV to 5.00 eV, ε₁ is negative for one polarisation and positive for another, and that is the widest of several such stretches. But to count as hyperbolic it has to be larger in size than ε₂ in both, and no such range is 0.05 eV wide. Within that stretch it comes nearest at 4.86 eV, where ε is −1.5 + 9.6i at 32° from c and 1.8 + 11i at 11° from a."]}, "run_times": {"this_property": ["r²SCAN single point with independent-particle optics (9 atoms, 320 k-points, 160-point k-mesh for the optics, 139 bands, k·p interpolation between the k-points): 2.5 min on 4 vCPUs (Intel Xeon)."]}}